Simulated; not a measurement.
{"series": "Exchange of Cp in MCp(NMe2)3 with HF, in the gas", "what_changes": "the central atom, M", "about": "These values are gathered from the members' own records, and the series may have further members that aren't given here. A pair of members is compared in the methods that have both. The methods disagree on it if two put it in opposite orders, each by more than any stated margin, and it's otherwise too close to tell if one is within that margin. Signs are counted likewise. A percentage is null where the mean size is within the margin. Agreement between methods doesn't show that they're right.", "quantities": [{"quantity": "the reaction's enthalpy at 298 K, in kJ/mol", "methods_and_checks": ["Single points, in Gaussian bases, on PBE0-D3(BJ) structures, with shared vibrational and spin–orbit terms. CCSD(T) is in a triple-zeta basis, with MP2's correction to quadruple zeta. A member may never have been made. The check that follows covers only the members that are marked as within it. On 30 measured exchange enthalpies (nearly all the mean, per ligand, of replacing all of a centre's halides, methyls or hydrides with HF or water), ωB97M-V is off by a mean of 5 kJ/mol (11%), and passes the marks that were set beforehand."], "members": [{"member": "TiCp(NMe2)3", "ωB97M-V": -59.9, "PBE0-D3(BJ)": -57.5, "r²SCAN-D4": -68.2, "ωB97M(2)": -41.3, "CCSD(T)": -40.0}, {"member": "ZrCp(NMe2)3", "ωB97M-V": -31.8, "PBE0-D3(BJ)": -31.8, "r²SCAN-D4": -43.6, "ωB97M(2)": -25.0, "CCSD(T)": -23.4}, {"member": "HfCp(NMe2)3", "ωB97M-V": -34.7, "PBE0-D3(BJ)": -36.7, "r²SCAN-D4": -48.4, "ωB97M(2)": -24.2, "CCSD(T)": -38.1}], "agreement": {"margin": 4.0, "all methods": {"on_each_member's_sign": {"agree": 3, "disagree": 0}, "on_each_pair's_order": {"agree": 1, "disagree": 0, "too_close_to_tell": 2}}, "PBE0-D3(BJ) against ωB97M-V": {"on_each_member's_sign": {"agree": 3, "disagree": 0}, "on_each_pair's_order": {"agree": 2, "disagree": 0, "too_close_to_tell": 1}, "mean_difference": 0.133, "mean_absolute_difference_as_percent_of_the_mean_size": 3.5, "mean_absolute_difference_in_changes_between_members_as_percent_of_their_mean_size": 15.7}, "r²SCAN-D4 against ωB97M-V": {"on_each_member's_sign": {"agree": 3, "disagree": 0}, "on_each_pair's_order": {"agree": 2, "disagree": 0, "too_close_to_tell": 1}, "mean_difference": -11.3, "mean_absolute_difference_as_percent_of_the_mean_size": 26.7, "mean_absolute_difference_in_changes_between_members_as_percent_of_their_mean_size": 19.2}, "ωB97M(2) against ωB97M-V": {"on_each_member's_sign": {"agree": 3, "disagree": 0}, "on_each_pair's_order": {"agree": 2, "disagree": 0, "too_close_to_tell": 1}, "mean_difference": 12.0, "mean_absolute_difference_as_percent_of_the_mean_size": 28.4, "mean_absolute_difference_in_changes_between_members_as_percent_of_their_mean_size": 42.0}, "CCSD(T) against ωB97M-V": {"on_each_member's_sign": {"agree": 3, "disagree": 0}, "on_each_pair's_order": {"agree": 1, "disagree": 0, "too_close_to_tell": 2}, "mean_difference": 8.3, "mean_absolute_difference_as_percent_of_the_mean_size": 25.1, "mean_absolute_difference_in_changes_between_members_as_percent_of_their_mean_size": 82.9}}}, {"quantity": "the saddle point's enthalpy over the separate reactants at 298 K, in kJ/mol", "methods_and_checks": ["Single points, in Gaussian bases, on PBE0-D3(BJ) structures, with shared vibrational and spin–orbit terms. CCSD(T) is in a triple-zeta basis, with MP2's correction to quadruple zeta. A member may never have been made. The check that follows covers only the members that are marked as within it. A check on 9 measured activation energies (of β-hydride elimination from alkyls of B, Al and Ga, and of the decay of SiH4, Si2H6 and GeH4) missed its marks, as only 5 gave a saddle in PBE0. With ωB97M-V added for such saddles, 9 of the same cases give one, and ωB97M-V is off by a mean of 10 kJ/mol (6.3%), and most on Si2H6, whose saddle lies under its products. Its changes between like molecules are 83% off, and too few are clear for a verdict. Any complex of the two reactants isn't calculated here. Where a Lewis acid meets a base such as NH3 or H2O, the barrier from their complex can be higher by 100 kJ/mol or more."], "members": [{"member": "TiCp(NMe2)3", "ωB97M-V": 44.4, "PBE0-D3(BJ)": 37.3, "r²SCAN-D4": 18.2, "ωB97M(2)": 53.2, "CCSD(T)": 55.3}, {"member": "ZrCp(NMe2)3", "ωB97M-V": 34.7, "PBE0-D3(BJ)": 28.1, "r²SCAN-D4": 10.4, "ωB97M(2)": 41.5, "CCSD(T)": 44.6}, {"member": "HfCp(NMe2)3", "ωB97M-V": 34.1, "PBE0-D3(BJ)": 27.4, "r²SCAN-D4": 10.2, "ωB97M(2)": 42.5, "CCSD(T)": 39.9}], "agreement": {"margin": 4.0, "all methods": {"on_each_member's_sign": {"agree": 3, "disagree": 0}, "on_each_pair's_order": {"agree": 2, "disagree": 0, "too_close_to_tell": 1}}, "PBE0-D3(BJ) against ωB97M-V": {"on_each_member's_sign": {"agree": 3, "disagree": 0}, "on_each_pair's_order": {"agree": 2, "disagree": 0, "too_close_to_tell": 1}, "mean_difference": -6.8, "mean_absolute_difference_as_percent_of_the_mean_size": 18.0, "mean_absolute_difference_in_changes_between_members_as_percent_of_their_mean_size": 4.9}, "r²SCAN-D4 against ωB97M-V": {"on_each_member's_sign": {"agree": 3, "disagree": 0}, "on_each_pair's_order": {"agree": 2, "disagree": 0, "too_close_to_tell": 1}, "mean_difference": -24.8, "mean_absolute_difference_as_percent_of_the_mean_size": 65.7, "mean_absolute_difference_in_changes_between_members_as_percent_of_their_mean_size": 22.3}, "ωB97M(2) against ωB97M-V": {"on_each_member's_sign": {"agree": 3, "disagree": 0}, "on_each_pair's_order": {"agree": 2, "disagree": 0, "too_close_to_tell": 1}, "mean_difference": 8.0, "mean_absolute_difference_as_percent_of_the_mean_size": 21.2, "mean_absolute_difference_in_changes_between_members_as_percent_of_their_mean_size": 19.4}, "CCSD(T) against ωB97M-V": {"on_each_member's_sign": {"agree": 3, "disagree": 0}, "on_each_pair's_order": {"agree": 2, "disagree": 0, "too_close_to_tell": 1}, "mean_difference": 8.87, "mean_absolute_difference_as_percent_of_the_mean_size": 23.5, "mean_absolute_difference_in_changes_between_members_as_percent_of_their_mean_size": 49.5}}}]}